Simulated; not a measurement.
{"formula": "Y2Ni4ZnP3", "space_group": "P-4m2", "property": "orbital make-up of the electronic states", "method": {"name": "r²SCAN, with Löwdin's projections of the states", "program": "our DFT code", "known_error": "In our tests on 61 crystals, our DFT code and VASP agreed within 0.05 eV on a centre and 1 point on a share nine times in ten, but another choice of orbitals often changes a share by 10 to 60% of itself, and typically moves a centre by 0.1 eV, or by 0.3 for an early metal's d and 0.7 for a metal's p."}, "notes": ["Our DFT code projects the states on free atoms' orbitals, made orthogonal by Löwdin's method, and our own script averages over energy, so counts and shares are approximate.", "A shell's centre is the mean energy of the middle 80% of its filled states, over all its element's atoms, and its marks are the means around their 10% and 90% points. Its count includes its share of the bonds, so a formally empty shell has one too.", "In our tests against measurement (in arXiv:1505.05245 and arXiv:2007.11150), r²SCAN put the d states of Zn and Cd 1.6 to 3.2 eV too high.", "Energies are from the Fermi level, and states are counted down to −12 eV, or −17 for Y 4d, Zn 3d and P 3p. A shell may have gaps between its marks, so its centre is a mean and needn't be a level. Weight in a distant band can pull a mark far out, and the centre too.", "Densities of states are of both spins, and are converged to about 5%, except beside narrow peaks and in dips. Those at the Fermi level are averaged over about 0.1 eV, so beside a steep edge they take in its tail.", "The rest of the states lies in shells that aren't named, such as most elements' outer s, or in no orbital, as between the atoms. Most metals' empty p shells aren't projected on, so their neighbours' counts and shares take in part of that weight.", "The d shell of Y is wide enough to take in part of the neighbours' states, so its weight in the filled states and at the Fermi level can be too high."], "values": {"filled_shells": {"Y 4d": {"electrons_per_atom": 2.4, "centre_eV": -3.15, "lower_mark_eV": null, "upper_mark_eV": -0.4}, "Ni 3d": {"electrons_per_atom": 8.9, "centre_eV": -2.29, "lower_mark_eV": -4.3, "upper_mark_eV": -0.9}, "Zn 3d": {"electrons_per_atom": 9.9, "centre_eV": -7.72, "lower_mark_eV": -8.0, "upper_mark_eV": -7.0}, "P 3p": {"electrons_per_atom": 3.9, "centre_eV": -4.67, "lower_mark_eV": -6.7, "upper_mark_eV": -1.4}}, "states_at_the_fermi_level_per_eV_per_atom": 0.43, "mean_states_per_eV_per_atom_in_ranges_from_the_fermi_level": {"−1.5 to 0 eV": 0.69, "−0.3 to 0 eV": 0.57, "0 to 0.3 eV": 0.4, "0 to 1.5 eV": 0.3}, "shares_at_the_fermi_level_percent": {"Ni 3d": 46, "Y 4d": 22, "P 3p": 18, "the rest": 14}, "states_at_the_fermi_level_per_eV_per_atom_of_its_element": {"Y 4d": 0.46, "Ni 3d": 0.49, "Zn 3d": 0.014, "P 3p": 0.26}}, "structure": {"cell": {"a": 3.886, "c": 9.448}, "sites": [["Y", "2g", 0, 0.5, 0.2447], ["Ni", "1a", 0, 0, 0], ["Ni", "1b", 0.5, 0.5, 0], ["Ni", "2g", 0, 0.5, 0.6348], ["Zn", "1c", 0.5, 0.5, 0.5], ["P", "1d", 0, 0, 0.5], ["P", "2g", 0, 0.5, 0.8686]], "relaxed_in": "r²SCAN", "starting_structure": "a calculated one from the Alexandria database"}, "ground_state": {"method": "r²SCAN", "program": "our DFT code", "energy_above_hull_meV_per_atom": 41, "magnetic_order": "none"}, "notes_on_the_results": {"notes": ["Part of Y 4d lies far down, among the s bands, which pull its lower mark down to −9.1 eV, so that isn't given as a value.", "Within 1.5 eV of the Fermi level the density of states, per eV and atom and averaged over about 0.1 eV, is highest (0.95) at the lower end of that range. Within 1.5 eV of the Fermi level it is lowest (0.17) at +1.30 eV."]}, "run_times": {"this_property": ["Our DFT code, r²SCAN single point with density of states (10 atoms, 324 k-points, 2,023-point k-mesh for the density of states): 31 s on 16 vCPUs (AMD EPYC)."]}}